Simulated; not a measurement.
{"formula": "Li2ZrF6", "space_group": "C2/c", "property": "large polarons", "method": {"name": "r²SCAN, by Fröhlich's model and Feynman's solution of it, from the band masses, the Born charges and the vibrations at Γ", "program": "dft", "known_error": "In our tests on six simple semiconductors and halides, the electrons' coupling lay within 20% of the value that follows from measurements in five (listed by Devreese, arXiv:cond-mat/0004497) and was half of it in CuCl (whose measured phonon we took from memory), and holes, edges of d or f bands and compounds of Pb, Bi or Po weren't tested."}, "notes": ["Masses are in electron masses, at the polar phonons' energy from each band edge, and α is the Fröhlich coupling. The model leaves out short-range forces, which can trap a carrier whatever its α.", "Here k is in the reciprocal vectors of the cell that is given.", "The remaining notes are on the crystal's structure and ground state.", "The gap of a halide in r²SCAN is typically 25 to 35% too narrow, by our tests."], "caution": "Some of these results are doubtful; see the notes after them.", "values": {"electron_frohlich_coupling": 16.8, "electron_polaron_binding_meV": null, "electron_polaron_mass_m_e": null, "hole_frohlich_coupling": null, "hole_polaron_binding_meV": null, "hole_polaron_mass_m_e": null, "mean_longitudinal_polar_phonon_meV": 66}, "structure": {"cell": {"a": 10.033, "b": 7.813, "c": 5.101, "beta": 113.93}, "sites": [["Li", "8f", 0.2145, 0.0815, 0.4064], ["Zr", "4e", 0, 0.6823, 0.25], ["F", "8f", 0.1222, 0.4507, 0.1482], ["F", "8f", 0.1276, 0.124, 0.0024], ["F", "8f", 0.1267, 0.2413, 0.5503]], "relaxed_in": "r²SCAN", "starting_structure": "a calculated one from the Materials Project"}, "ground_state": {"method": "r²SCAN", "program": "dft", "energy_above_hull_meV_per_atom": 37, "magnetic_order": "none"}, "notes_on_the_results": {"notes": ["ε∞ is 2.42 and ε₀ is 10.7, and 1/ε∞ − 1/ε₀, as a mean over directions, is 0.320. The longitudinal polar modes that screen most lie between 42 and 83 meV.", "Electrons, at Γ: the conductivity mass is 11, and α uses ⟨√m⟩² = 13. Summed over the polar modes, α is 16.78, and with a mean phonon of 66 meV the length √(ħ/2mω) is 2.1 Å. The polaron is bound by 2160 meV, and its mass is 37000. With the band's anisotropy, the coupling is taken to add to the polaron's mass as α = 20.92 would in a round band. By direction and band, the masses run from about 4.7 to 23 or more, so one mass stands for them only roughly. The polaron's binding and mass count as no value, since so strongly coupled a carrier may well trap itself and hop, which a large polaron's model doesn't describe.", "Holes, at Γ: the conductivity mass is 5.1, and α uses ⟨√m⟩² = 6.1. Summed over the polar modes, α is 11.62, and with a mean phonon of 66 meV the length √(ħ/2mω) is 3.1 Å. The polaron is bound by 1130 meV, and its mass is 4400. With the band's anisotropy, the coupling is taken to add to the polaron's mass as α = 15.32 would in a round band. By direction and band, the masses run from about 2.0 to 17 or more, so one mass stands for them only roughly. The polaron's binding and mass are unsure, since so strongly coupled a carrier may well trap itself and hop, which a large polaron's model doesn't describe. None of these numbers for the holes counts as a value, since in r²SCAN another valley at the zone-boundary point k = (1, 0, 0), or a flat stretch of the band, lies within 0.05 eV of their edge, and the model leaves that out.", "The remaining notes are on the crystal's structure and ground state.", "The crystal lies 37 meV per atom above another structure of this formula, a measured one (COD 8100295) in space group P2_1/c."]}, "run_times": {"this_property": ["r²SCAN DFPT Γ-point phonons, permittivity and Born charges with their ground state (18 atoms, 60 k-points, further k-points of its own for the field's response): 18 s on 16 vCPUs (AMD EPYC).", "r²SCAN single point with band energies (18 atoms, 60 k-points, bands at 105 k-points): 8 s on 16 vCPUs (Intel Xeon).", "r²SCAN single point with band energies, 2 runs (18 atoms, 60 k-points, bands at 5 k-points): 12 to 14 s each on 4 vCPUs (Intel Xeon).", "Together these used 8.7 vCPU-minutes."]}}